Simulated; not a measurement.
{"formula": "Ca3Be2(HPO4)2(PO4)2·4H2O", "space_group": "P2_1/c", "property": "refractive index and optical absorption", "method": {"name": "r²SCAN by independent particles, moved to HSE06's gap, without excitons, local fields, phonons or spin–orbit coupling", "program": "dft", "known_error": "In our tests on 54 crystals with direct gaps over 1.2 eV, it missed the refractive index measured below the gap by 3% on average, while Abbe numbers were about a quarter too high, and absorption near the edge was often only half the measured."}, "notes": ["The onsets share the error of HSE06's gap. In our tests on 19 crystals other than halides to which it gave over 6 eV, HSE06 missed the measured gap, mostly an edge of absorption, by 0.65 eV on average, and was usually too narrow.", "The remaining notes are on the crystal's structure and ground state.", "The gap in r²SCAN is typically 20 to 30% too narrow, by our tests."], "structure": {"cell": {"a": 7.042, "b": 15.016, "c": 7.323, "beta": 96.23}, "sites": [["Ca", "2a", 0, 0, 0], ["Ca", "4e", 0.045, 0.1965, 0.3601], ["Be", "4e", 0.4483, 0.7094, 0.1275], ["H", "4e", 0.1703, 0.5169, 0.144], ["H", "4e", 0.2669, 0.0225, 0.3707], ["H", "4e", 0.2753, 0.5836, 0.2791], ["H", "4e", 0.3726, 0.0839, 0.521], ["H", "4e", 0.4721, 0.562, 0.6246], ["P", "4e", 0.2341, 0.6516, 0.7911], ["P", "4e", 0.3518, 0.1514, 0.0237], ["O", "4e", 0.0359, 0.6722, 0.8468], ["O", "4e", 0.1464, 0.5626, 0.2353], ["O", "4e", 0.1488, 0.1404, 0.0729], ["O", "4e", 0.2459, 0.0625, 0.4727], ["O", "4e", 0.2433, 0.562, 0.6895], ["O", "4e", 0.2713, 0.7278, 0.6561], ["O", "4e", 0.3578, 0.2379, 0.9118], ["O", "4e", 0.3899, 0.6461, 0.9549], ["O", "4e", 0.3918, 0.0702, 0.8973], ["O", "4e", 0.4967, 0.6483, 0.311]], "relaxed_in": "r²SCAN", "starting_structure": "a calculated one from the Materials Project"}, "values": {"refractive_index_at_long_wavelengths": 1.57, "electronic_permittivity": 2.47, "refractive_index_at_589_nm": 1.58, "refractive_index_at_589_nm_by_polarisation": {"along c": 1.57, "along b": 1.58, "perpendicular to the bc plane": 1.6}, "birefringence_at_long_wavelengths": 0.026, "birefringence_at_589_nm": 0.026, "abbe_number": 85, "onset_of_direct_absorption_at_1_per_μm_eV": 8.35, "onset_above_band_gap_eV": 1.11, "onset_of_direct_absorption_at_10_per_μm_eV": 8.94, "direct_absorption_at_589_nm_per_μm": 0, "efficiency_of_an_ideal_solar_cell_0.5_μm_thick_by_direct_absorption_percent": 0.0}, "measured": ["Measured: refractive index 1.566 (fransoletite, at 589 nm, middle principal value).", "Measured: refractive index 1.56 (fransoletite, at 589 nm, least principal value).", "Measured: refractive index 1.586 (fransoletite, at 589 nm, greatest principal value)."], "ground_state": {"method": "r²SCAN", "program": "dft", "energy_above_hull_meV_per_atom": 0, "magnetic_order": "none"}, "notes_on_the_results": {"notes": ["Every transition is moved up by 1.18 eV, which makes the least direct gap 7.24 eV, as in HSE06. That is also its band gap.", "The transition across r²SCAN's least direct gap, at Γ, is weak: its Kane energy 2|p|²/m is 0.01 eV, as a mean over polarisations. That is summed over the 2 transitions within about 0.03 eV of the lowest. The first transition at that point whose mean Kane energy is 1 eV or more lies 1.24 eV higher.", "Direct absorption that is under 1 per μm, but can still matter in a thick piece, begins at the least direct gap of 7.24 eV.", "Some polarisation reaches 1 per μm at 8.23 eV, and at 8.46 eV all of them do, a spread of 0.23 eV. The first polarisation lies at 17° from a and the last at 9° from c, 88° apart.", "Up to 14 eV, the mean ε₂, smoothed by 0.1 eV, has peaks of 2.3 at 10.3 eV and 2.9 at 12.3 eV."]}, "run_times": {"this_property": ["HSE06 single point with band energies (78 atoms, 8 k-points, bands at 4 k-points): 52 s on 32 vCPUs (Intel Xeon).", "r²SCAN single point with independent-particle optics (78 atoms, 24 k-points, 12-point k-mesh for the optics, 412 bands, k·p interpolation between the k-points): 2.7 min on 16 vCPUs (Intel Xeon).", "r²SCAN single point with independent-particle optics (78 atoms, 24 k-points, 1 k-point for the optics, 165 empty bands): 64 s on 16 vCPUs (Intel Xeon).", "Together these used 89 vCPU-minutes."]}}